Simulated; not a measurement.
{"formula": "Ba3La4O9", "space_group": "R3", "property": "band gap under pressure", "method": {"name": "r²SCAN, from cells of slightly less and more volume with the shape and atoms relaxed, at 0 K", "program": "dft", "known_error": "In our tests of r²SCAN on nine mostly stiff crystals without moments, the gap's dE/d ln V was on average 1.0 eV from the measured one and its dE/dP 7 meV per GPa, though a soft crystal's error per GPa can be many times that."}, "notes": ["The remaining notes are on the crystal's structure and ground state.", "The gap in r²SCAN is typically 20 to 30% too narrow, by our tests."], "caution": "Some of these results are doubtful; see the notes after them.", "structure": {"cell": {"a": 6.364, "c": 27.08}, "sites": [["Ba", "3a", 0, 0, 0], ["Ba", "3a", 0, 0, 0.1722], ["Ba", "3a", 0, 0, 0.5729], ["La", "3a", 0, 0, 0.305], ["La", "3a", 0, 0, 0.4324], ["La", "3a", 0, 0, 0.7401], ["La", "3a", 0, 0, 0.8691], ["O", "9b", 0.0183, 0.6154, 0.0333], ["O", "9b", 0.0732, 0.3376, 0.92], ["O", "9b", 0.0776, 0.7357, 0.4791]], "relaxed_in": "r²SCAN", "starting_structure": "a calculated one from the Alexandria database"}, "values": {"gap_slope_with_pressure_meV_per_GPa": 9.5, "gap_slope_with_log_volume_eV": -0.89, "least_direct_gap_slope_with_log_volume_eV": -0.89, "hydrostatic_bulk_modulus_GPa": 93.8}, "ground_state": {"method": "r²SCAN", "program": "dft", "energy_above_hull_meV_per_atom": 55, "band_gap_eV": 3.33, "magnetic_order": "none"}, "notes_on_the_results": {"notes": ["With 2% less and more volume (steps of 0.02 in ln V), and the shape and atoms relaxed, the pressure changes by +1.96 and −1.79 GPa, which is a bulk modulus of 93.8 GPa. Each 1% of volume changes a by 0.32% and c by 0.37%.", "The r²SCAN gap changes by +16 meV when squeezed and by −20 meV when stretched, so dE/d ln V is −0.89 eV and dE/dP is 9.5 meV per GPa.", "The gap stays direct, so the least direct gap has nearly the same slope.", "A slope of under 1 eV in the volume is within the method's error, so even its sign is unsure."]}, "run_times": {"this_property": ["r²SCAN relaxation in a fixed cell, 5 runs (16 atoms, 196 k-points): from 25 s to 42 s (both of those: 5 steps) on 16 vCPUs (AMD EPYC), summing to 2.6 min.", "r²SCAN single point with band energies, 3 runs (16 atoms, 32 k-points, bands at 35 k-points): 31 to 33 s each on 4 vCPUs (AMD EPYC), summing to 95 s.", "Together these used 48 vCPU-minutes."]}}